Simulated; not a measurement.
{"formula": "LaTiO2N", "space_group": "I2_12_12_1", "property": "orbital make-up of the electronic states", "method": {"name": "r²SCAN, with Löwdin's projections of the states", "program": "our DFT code", "known_error": "In our tests on 61 crystals, our DFT code and VASP agreed within 0.05 eV on a centre and 1 point on a share nine times in ten, but another choice of orbitals often changes a share by 10 to 60% of itself, and typically moves a centre by 0.1 eV, or by 0.3 for an early metal's d and 0.7 for a metal's p."}, "notes": ["Our DFT code projects the states on free atoms' orbitals, made orthogonal by Löwdin's method, and our own script averages over energy, so counts and shares are approximate.", "A shell's centre is the mean energy of the middle 80% of its filled states, over all its element's atoms, and its marks are the means around their 10% and 90% points. Its count includes its share of the bonds, so a formally empty shell has one too.", "What a shell has below the lowest energy that is counted, as in the 2s bands of N, O and F, is left out, so its count can be short.", "Energies are from the valence-band top, and states are counted down to −12 eV. A shell may have gaps between its marks, so its centre is a mean and needn't be a level. Weight in a distant band can pull a mark far out, and the centre too.", "The shares of the highest filled and the lowest empty state are means over any states that are degenerate with them. Those within 0.3 eV can differ, since a flatter band nearby can outweigh that state.", "The rest of the states lies in shells that aren't named, such as most elements' outer s, or in no orbital, as between the atoms. Most metals' empty p shells aren't projected on, so their neighbours' counts and shares take in part of that weight.", "The d shell of La is wide enough to take in part of the neighbours' states, so its weight in the filled states can be too high.", "The f shell of La is empty in the free atom, so its count is mixed in from other states, and its weight in the filled states depends much on the projection.", "r²SCAN puts the empty f levels of La too low, so their share of the lowest empty states can be too high.", "The remaining notes are on the crystal's structure and ground state.", "The gap in r²SCAN is typically 20 to 30% too narrow, by our tests."], "structure": {"cell": {"a": 5.614, "b": 5.629, "c": 7.778}, "sites": [["La", "4b", 0.25, 0.0072, 0], ["Ti", "4a", 0.7302, 0, 0.25], ["O", "4b", 0.25, 0.5727, 0], ["O", "4c", 0, 0.25, 0.2062], ["N", "4c", 0, 0.25, 0.7849]], "relaxed_in": "r²SCAN", "starting_structure": "a calculated one from the Materials Project"}, "values": {"filled_shells": {"La 5d": {"electrons_per_atom": 1.2, "centre_eV": -3.26, "lower_mark_eV": -4.8, "upper_mark_eV": -1.2}, "La 4f": {"electrons_per_atom": 0.2, "centre_eV": -2.18, "lower_mark_eV": -4.2, "upper_mark_eV": -0.7}, "Ti 3d": {"electrons_per_atom": 2.0, "centre_eV": -3.39, "lower_mark_eV": -4.9, "upper_mark_eV": -1.2}, "O 2p": {"electrons_per_atom": 4.9, "centre_eV": -3.33, "lower_mark_eV": -4.9, "upper_mark_eV": -1.4}, "N 2p": {"electrons_per_atom": 4.0, "centre_eV": -1.96, "lower_mark_eV": -3.9, "upper_mark_eV": -0.6}}, "shares_within_0.3_eV_of_the_valence_band_top_percent": {"N 2p": 68, "O 2p": 14, "La 5d": 8, "Ti 3d": 4, "La 4f": 4, "the rest": 2}, "shares_within_0.3_eV_of_the_conduction_band_bottom_percent": {"Ti 3d": 87, "La 5d": 5, "La 4f": 4, "O 2p": 2, "N 2p": 1, "the rest": 1}, "shares_of_the_highest_filled_state_percent": {"N 2p": 69, "O 2p": 16, "La 5d": 10, "La 4f": 3, "Ti 3d": 1, "the rest": 1}, "shares_of_the_lowest_empty_state_percent": {"Ti 3d": 86, "La 5d": 10, "O 2p": 2, "N 2p": 1, "the rest": 1}}, "ground_state": {"method": "r²SCAN", "program": "our DFT code", "energy_above_hull_meV_per_atom": 0, "magnetic_order": "none"}, "run_times": {"this_property": ["Our DFT code, r²SCAN single point with density of states (10 atoms, 7×7×7 k-mesh, 14×14×14 k-mesh for the density of states): 29 s on 16 vCPUs (AMD EPYC)."]}}